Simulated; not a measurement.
{"property": "core-level binding energies and their shifts (XPS)", "surface": "bare Rh(111)", "species": "AlMe2(OiPr) (isopropoxodimethylaluminium), adsorbed whole. Its Al is bonded to 2 Rh of the surface; 1 of its C is bonded to 1 Rh of the surface; its O is bonded to 1 Rh of the surface.", "structure_from": "r²SCAN+rVV10 in our DFT code relaxed it, after a search with a learned potential. It's the lowest structure found in which the adsorbate stays whole, but the search also met a lower product of a reaction. In that functional it lies at -2.75 eV from the clean slab and the free adsorbate.", "series": ["Core levels after adsorption of compounds of Al on bare Rh(111), changing the ligands", "Core levels after adsorption of AlMe2(OiPr) on the close-packed faces of bare metals, changing the metal"], "slab": "The slab was cut from the bulk crystal, with 4 atomic layers. The lowest 2 are held at the bulk's places. Here its cell has 64 Rh, Al, 5 C, 13 H and O in all, on 0.99 nm², which makes 1.01 of the added species per nm².", "definition": "A binding energy is the energy that takes one electron out of that atom's core shell, with the other electrons relaxed and the nuclei held, as in the main line of an X-ray photoelectron spectrum (XPS). It counts from the Fermi level. For a shift from a gas, the clean face's work function is added. A shift is this line less the other, so that a positive one is a higher binding energy. Its initial-state part is the change in the depth of the shell's Kohn–Sham level without a hole, and its final-state part is the rest, which is negative where the hole is better screened. Satellites, multiplets and vibrations are left out.", "method": "Plane-wave PAW DFT in VASP 6.6.1, in r²SCAN, RPBE and PBEsol, all on that one structure, with a cutoff of 450 eV, real-space projectors, Gaussian smearing of 0.15 eV, a Γ-centred 3×3 mesh, and the Coulomb kernel cut off across the vacuum. The PAW files are Rh, Al_GW, C, H and O. Each energy is the difference of two self-consistent total energies, with and without the hole (ΔSCF). The hole is spherical and has no spin, and the rest of the core is frozen. The runs have no spin. The electron goes to the Fermi level. Our own classical correction, for a charge and its mirror image with the calculated dipole, takes out the repulsion of the hole's periodic images. Charges are Bader's, from critic2, and count the hole's own. They're only a rough guide to a shift, since a hole makes its atom's basin swell, and the border between two atoms of one element moves easily. So a species' gain of Bader electrons overstates what the hole draws from the slab, most of all where its atom is bonded to the surface. A bond here is a distance within about 0.4 Å of the sum of two covalent radii.", "scale": "The calculation gives only differences, so each functional is made to match one measured line of each element, which no shift depends on: Al 2p3/2 at 72.7 eV from the Fermi level in aluminium (as given by Preobrajenski et al., 2021); O 1s at 539.9 eV in H2O gas (as given by Ozaki et al., 2016); C 1s at 290.84 eV in CH4 gas (as given by Wang and Chong, 2025); Rh 3d5/2 at 307.2 eV from the Fermi level in rhodium (as given by the X-Ray Data Booklet).", "known_errors": "Our lab check was on faces of metals, clean and with atoms or small molecules. r²SCAN missed 19 measured shifts of the substrate's own top atoms by 0.07 eV on average, or 20% of their mean size (RPBE by 0.06 eV and PBEsol by 0.06 eV), and by 0.1 at most, and had the right sign in 15 of the 15 of 0.2 eV or more. It missed 34 binding energies by 0.20 eV on average, or 0.05% (RPBE by 0.26 eV and PBEsol by 0.27 eV), and by 0.7 at most. In a change of those from one species or surface to another it missed by 0.29 eV, or 23% of the changes' mean size. That met our own marks. It had no case like this one, with such a species on this sort of substrate, so these values' errors may be larger. The scale of Al is set in a metallic crystal, and carries over to other materials less well. On such scales r²SCAN's binding energies of gases were off from measurements by -0.1 to +0.1 eV for Sn, -1.2 to -0.3 eV for Ti, -1.1 to -0.3 eV for Cr, +0.3 to +0.4 eV for Fe and +0.2 to +0.9 eV for Co (at most 0.3%), and no other element was tested. A distance between such a line and another element's has that error too, and shifts between like compounds should be surer. On the molecules by which we chose the PAW files, r²SCAN's shifts differed on average from those of all-electron PySCF, whose whole core relaxes, by 0.15 eV for Al (6%; 6 molecules; 0.09 eV in the final-state part alone), 0.03 eV for O (2%; 8 molecules; 0.05 eV in the final-state part alone) and 0.05 eV for C (1%; 10 molecules; 0.03 eV in the final-state part alone). No all-electron calculation has tested the frozen core of Rh. In tests on Al, Cu or Ru, a line moved by 0.02 eV on average and 0.07 at most with the holes twice as far apart, at the same coverage (6 holes, in PBEsol); by 0.01 eV on average and 0.02 at most with a finer k-mesh (6 holes, in PBEsol); by 0.04 eV on average and 0.14 at most with a cutoff of 600 eV and exact projectors (6 holes, in r²SCAN). At the top of a tall species the holes' distance moved one by 0.11 eV. No thicker slab of a metal was tested. No shift of a surface species from a free molecule was checked against measurements, and such a one also has the error of the face's vacuum level. The lines are for this coverage, and include the field of the species in the other cells. In three PBEsol tests outside metals, a quarter of the coverage moved a line by 0.14 to 0.37 eV, or 14 to 27% of the species' change to the vacuum level. A line also depends on its structure: bonds 0.02 Å shorter moved one molecule's Hf 4f by 0.22 eV.", "doubts_on_the_structure": ["It counts as whole, but has 1 Al–C bond stretched by over 18%, and so has gone part of the way to a reaction."], "substrate": {"about": "Its own lines are of a hole in a supercell of 64 atoms of the bulk crystal, at the slab's calculated lattice. The scales' crystals have lattices of their own, so even a pure metal's line can differ a little from the one that sets its scale.", "binding_energy_eV": {"Rh 3d5/2": {"r²SCAN": 307.22, "RPBE": 307.22, "PBEsol": 307.22}}, "clean_face's_work_function_eV": {"r²SCAN": 5.14, "RPBE": 4.97, "PBEsol": 5.29}, "work_function_with_the_species_in_r²SCAN_eV": 4.3}, "lines": [{"line": "Al 2p3/2", "atom": "Al1", "which_is": "Al in AlMe2(OiPr), bonded to O and 2 C, and to 2 Rh of the surface", "atoms_like_it_with_itself": 1, "bond_lengths_ang": {"O": [1.78], "C": [1.95, 2.33], "surface Rh": [2.5, 2.5]}, "height_over_the_clean_face's_outermost_heavy_atom_ang": 2.1, "binding_energy_eV": {"r²SCAN": 72.79, "RPBE": 72.81, "PBEsol": 72.72}, "shifts": [{"from": "free AlMe2(OiPr)'s Al bonded to O and 2 C", "eV": {"r²SCAN": -1.52, "RPBE": -1.56, "PBEsol": -1.37}, "initial-state_part_in_r²SCAN_eV": 1.31, "final-state_part_in_r²SCAN_eV": -2.83}], "in_r²SCAN": {"bader_charge_without_and_with_the_hole_e": [2.25, 1.86], "species'_gain_of_bader_electrons_with_the_hole": 1.19, "correction_for_the_hole's_images_already_included_eV": -0.02}}, {"line": "O 1s", "atom": "O2", "which_is": "O in AlMe2(OiPr), bonded to C and Al, and to Rh of the surface", "atoms_like_it_with_itself": 1, "bond_lengths_ang": {"C": [1.43], "Al": [1.78], "surface Rh": [2.12]}, "height_over_the_clean_face's_outermost_heavy_atom_ang": 2.2, "binding_energy_eV": {"r²SCAN": 531.01, "RPBE": 530.99, "PBEsol": 531.12}, "shifts": [{"from": "free AlMe2(OiPr)'s O bonded to C and Al", "eV": {"r²SCAN": -0.65, "RPBE": -0.74, "PBEsol": -0.51}, "initial-state_part_in_r²SCAN_eV": 2.05, "final-state_part_in_r²SCAN_eV": -2.7}], "in_r²SCAN": {"bader_charge_without_and_with_the_hole_e": [-1.3, -0.8], "species'_gain_of_bader_electrons_with_the_hole": 0.5, "correction_for_the_hole's_images_already_included_eV": -0.03}}, {"line": "C 1s", "atom": "C3", "which_is": "C in AlMe2(OiPr), bonded to 3 H and Al, and to Rh of the surface", "atoms_like_it_with_itself": 1, "bond_lengths_ang": {"H": [1.09, 1.1, 1.11], "Al": [2.33], "surface Rh": [2.14]}, "height_over_the_clean_face's_outermost_heavy_atom_ang": 2.2, "binding_energy_eV": {"r²SCAN": 283.62, "RPBE": 283.67, "PBEsol": 283.67}, "shifts": [{"from": "free AlMe2(OiPr)'s C bonded to 3 H and Al (the one at 289.62 eV in r²SCAN, 1.95 Å from its heavy neighbour)", "eV": {"r²SCAN": -0.86, "RPBE": -0.97, "PBEsol": -0.76}, "initial-state_part_in_r²SCAN_eV": 2.22, "final-state_part_in_r²SCAN_eV": -3.08}], "in_r²SCAN": {"bader_charge_without_and_with_the_hole_e": [-0.41, -1.2], "species'_gain_of_bader_electrons_with_the_hole": 0.68, "correction_for_the_hole's_images_already_included_eV": -0.02}}, {"line": "C 1s", "atom": "C4", "which_is": "C in AlMe2(OiPr), bonded to H, O and 2 C", "atoms_like_it_with_itself": 1, "bond_lengths_ang": {"H": [1.11], "O": [1.43], "C": [1.51, 1.51]}, "height_over_the_clean_face's_outermost_heavy_atom_ang": 3.0, "binding_energy_eV": {"r²SCAN": 285.94, "RPBE": 285.89, "PBEsol": 285.87}, "shifts": [{"from": "free AlMe2(OiPr)'s C bonded to H, O and 2 C", "eV": {"r²SCAN": -0.82, "RPBE": -0.93, "PBEsol": -0.78}, "initial-state_part_in_r²SCAN_eV": 1.36, "final-state_part_in_r²SCAN_eV": -2.18}], "in_r²SCAN": {"bader_charge_without_and_with_the_hole_e": [0.52, -0.57], "species'_gain_of_bader_electrons_with_the_hole": 0.48, "correction_for_the_hole's_images_already_included_eV": -0.07}}, {"line": "C 1s", "atom": "C5", "which_is": "C in AlMe2(OiPr), bonded to 3 H and Al", "atoms_like_it_with_itself": 1, "bond_lengths_ang": {"H": [1.09, 1.09, 1.09], "Al": [1.95]}, "height_over_the_clean_face's_outermost_heavy_atom_ang": 3.7, "binding_energy_eV": {"r²SCAN": 283.19, "RPBE": 283.27, "PBEsol": 283.23}, "shifts": [{"from": "free AlMe2(OiPr)'s C bonded to 3 H and Al", "eV": {"r²SCAN": -1.21, "RPBE": -1.28, "PBEsol": -1.12}, "initial-state_part_in_r²SCAN_eV": 0.73, "final-state_part_in_r²SCAN_eV": -1.94}], "in_r²SCAN": {"bader_charge_without_and_with_the_hole_e": [-0.7, -1.35], "species'_gain_of_bader_electrons_with_the_hole": 0.49, "correction_for_the_hole's_images_already_included_eV": -0.15}}, {"line": "C 1s", "atom": "C6", "which_is": "C in AlMe2(OiPr), bonded to 3 H and C", "atoms_like_it_with_itself": 2, "bond_lengths_ang": {"H": [1.09, 1.09, 1.1], "C": [1.51]}, "height_over_the_clean_face's_outermost_heavy_atom_ang": 3.4, "binding_energy_eV": {"r²SCAN": 284.31, "RPBE": 284.33, "PBEsol": 284.21}, "shifts": [{"from": "free AlMe2(OiPr)'s C bonded to 3 H and C", "eV": {"r²SCAN": -0.85, "RPBE": -0.96, "PBEsol": -0.83}, "initial-state_part_in_r²SCAN_eV": 1.17, "final-state_part_in_r²SCAN_eV": -2.02}], "in_r²SCAN": {"bader_charge_without_and_with_the_hole_e": [0.06, -1.08], "species'_gain_of_bader_electrons_with_the_hole": 0.41, "range_of_the_like_atoms'_initial-state_shifts_from_this_one_eV": [0.0, 0.13], "correction_for_the_hole's_images_already_included_eV": -0.11}}, {"line": "Rh 3d5/2", "atom": "Rh7", "which_is": "surface Rh bonded to 9 Rh, and to C and Al of the species", "atoms_like_it_with_itself": 1, "bond_lengths_ang": {"Rh": "2.66 to 2.82", "species C": [2.14], "species Al": [2.5]}, "height_over_the_clean_face's_outermost_heavy_atom_ang": 0.2, "binding_energy_eV": {"r²SCAN": 307.19, "RPBE": 307.15, "PBEsol": 307.11}, "shifts": [{"from": "the substrate's own line", "eV": {"r²SCAN": -0.02, "RPBE": -0.07, "PBEsol": -0.11}, "initial-state_part_in_r²SCAN_eV": -0.33, "final-state_part_in_r²SCAN_eV": 0.31}], "in_r²SCAN": {"bader_charge_without_and_with_the_hole_e": [-0.2, -0.27], "correction_for_the_hole's_images_already_included_eV": 0.0}}, {"line": "Rh 3d5/2", "atom": "Rh8", "which_is": "surface Rh bonded to 9 Rh, and to Al of the species", "atoms_like_it_with_itself": 1, "bond_lengths_ang": {"Rh": "2.64 to 2.77", "species Al": [2.5]}, "height_over_the_clean_face's_outermost_heavy_atom_ang": 0.0, "binding_energy_eV": {"r²SCAN": 306.81, "RPBE": 306.79, "PBEsol": 306.77}, "shifts": [{"from": "the substrate's own line", "eV": {"r²SCAN": -0.41, "RPBE": -0.43, "PBEsol": -0.44}, "initial-state_part_in_r²SCAN_eV": -0.56, "final-state_part_in_r²SCAN_eV": 0.15}], "in_r²SCAN": {"bader_charge_without_and_with_the_hole_e": [-0.44, -0.48], "correction_for_the_hole's_images_already_included_eV": 0.0}}, {"line": "Rh 3d5/2", "atom": "Rh9", "which_is": "surface Rh bonded to 9 Rh, and to O of the species", "atoms_like_it_with_itself": 1, "bond_lengths_ang": {"Rh": "2.65 to 2.78", "species O": [2.12]}, "height_over_the_clean_face's_outermost_heavy_atom_ang": 0.1, "binding_energy_eV": {"r²SCAN": 307.18, "RPBE": 307.14, "PBEsol": 307.15}, "shifts": [{"from": "the substrate's own line", "eV": {"r²SCAN": -0.04, "RPBE": -0.08, "PBEsol": -0.07}, "initial-state_part_in_r²SCAN_eV": -0.13, "final-state_part_in_r²SCAN_eV": 0.09}], "in_r²SCAN": {"bader_charge_without_and_with_the_hole_e": [0.11, -0.01], "correction_for_the_hole's_images_already_included_eV": 0.0}}], "agreement_of_the_functionals": {"shifts_whose_sign_they_agree_on": 7, "shifts_whose_sign_they_disagree_on": 0, "other_shifts_within_0.1_eV_of_zero_in_one_or_more": 2, "their_mean_span": "0.14 eV, or 19% of the shifts' mean size"}, "clean_face's_top_atoms'_binding_energies_in_r²SCAN_eV": ["Rh bonded to 9 Rh, 0.0 Å deep: 306.79", "Rh bonded to 12 Rh, 2.2 Å deep: 307.41"], "structure": {"about": "In Å, with z along the outward normal. The atoms with lines are numbered, and the rest of the species and the slab's nearest atoms follow.", "cell_ang": [[10.714, 0.0, 0.0], [-5.357, 9.279, 0.0], [0.0, 0.0, 22.0]], "atoms": ["Al1 0.00 0.00 0.00", "O2 0.20 1.77 0.07", "C3 2.20 -0.73 0.11", "C4 0.39 2.92 0.90", "C5 -0.74 -0.86 1.59", "C6 -0.95 3.51 1.27", "Rh7 1.52 -0.58 -1.90", "Rh8 -1.24 -0.56 -2.09", "Rh9 0.13 1.83 -2.04", "H -1.78 -0.55 1.73", "H -0.19 -0.63 2.50", "H -0.75 -1.95 1.46", "H 2.05 -1.73 0.53", "H 1.94 0.01 0.89", "H 3.30 -0.58 0.04", "C 1.24 2.54 2.10", "H 1.40 3.42 2.73", "H 2.21 2.17 1.78", "H 0.73 1.78 2.70", "H 0.95 3.65 0.28", "H -1.52 3.75 0.36", "H -1.54 2.80 1.86", "H -0.82 4.44 1.84", "Rh 4.17 -0.53 -2.11", "Rh 1.48 4.12 -2.11", "Rh -1.23 4.11 -2.12", "Rh -3.88 -0.55 -2.11", "Rh 0.13 0.22 -4.22", "Rh -2.55 -2.86 -2.11", "Rh -2.54 0.23 -4.28", "Rh -1.20 2.53 -4.25", "Rh 2.81 -2.89 -2.13", "Rh -1.20 -2.09 -4.28", "Rh 1.46 2.53 -4.25", "Rh 0.12 -2.87 -2.11", "Rh -2.58 1.78 -2.11", "Rh 2.83 1.80 -2.12", "Rh 1.46 -2.08 -4.25", "Rh 2.79 0.22 -4.25", "Rh 1.46 -5.18 -2.11"]}, "run_times": ["the ground state of a slab in VASP, in PBEsol and then RPBE and then r²SCAN (84 atoms): 1,444 s on 16 vCPUs (AMD EPYC).", "a core hole of a slab in VASP, in PBEsol and then RPBE and then r²SCAN, 9 runs (84 atoms): 1,619 to 3,145 s each on 16 vCPUs (AMD EPYC)."]}